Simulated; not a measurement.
{"formula": "HoBi2O4Br", "space_group": "P4/mmm", "property": "large polarons", "method": {"name": "r²SCAN, by Fröhlich's model and Feynman's solution of it, from the band masses, the Born charges and the vibrations at Γ", "program": "our DFT code", "known_error": "In our tests on six simple semiconductors and halides, the electrons' coupling lay within 20% of the value that follows from measurements in five (listed by Devreese, arXiv:cond-mat/0004497) and was half of it in CuCl (whose measured phonon we took from memory), and holes, edges of d or f bands and compounds of Pb, Bi or Po weren't tested; none of those tests used our PAW files with 4f in the core."}, "notes": ["Spin–orbit coupling is left out. Where an edge is made of the levels of Bi or Br, other than s levels, it can change that carrier's mass severalfold, and the other values change with the mass.", "With 4f held in the core, the band edges are those of the other electrons, and the real crystal may have a 4f level between them.", "Masses are in electron masses, at the polar phonons' energy from each band edge, and α is the Fröhlich coupling. The model leaves out short-range forces, which can trap a carrier whatever its α.", "The remaining notes are on the crystal's structure and ground state.", "Ho is calculated as trivalent, with its 4f electrons held in the core, so their moment and levels are left out. Its PAW file is pslibrary's, regenerated with an added f projector that was set by agreement with VASP.", "The gap in r²SCAN is typically 20 to 30% too narrow, by our tests.", "With spin–orbit coupling a gap in r²SCAN is usually too narrow, so it needn't be nearer the real one than the gap without.", "The ground state's values with spin–orbit coupling are our DFT code's without it, plus the changes that VASP finds in r²SCAN, since our DFT code can't add it with our PAW files that hold 4f electrons in the core."], "caution": "The crystal's structure or ground state is in some doubt; see the notes after the results.", "values": {"electron_frohlich_coupling": 1.39, "electron_polaron_binding_meV": 62, "electron_polaron_mass_m_e": 0.35, "hole_frohlich_coupling": 2.7, "hole_polaron_binding_meV": 124, "hole_polaron_mass_m_e": 1.8, "mean_longitudinal_polar_phonon_meV": 44}, "structure": {"cell": {"a": 3.867, "c": 9.248}, "sites": [["Ho", "1a", 0, 0, 0], ["Bi", "2h", 0.5, 0.5, 0.2671], ["O", "4i", 0, 0.5, 0.1473], ["Br", "1b", 0, 0, 0.5]], "relaxed_in": "r²SCAN", "starting_structure": "a measured one from the Crystallography Open Database"}, "ground_state": {"method": "r²SCAN", "program": "our DFT code", "energy_above_hull_meV_per_atom": 0, "magnetic_order_without_4f_moments": "none"}, "notes_on_the_results": {"notes": ["ε∞ is 5.35 and ε₀ is 23.4, and 1/ε∞ − 1/ε₀, as a mean over directions, is 0.143. The longitudinal polar modes that screen most lie between 12 and 67 meV. One mean stands for them only roughly.", "Electrons, at Γ: the conductivity mass is 0.27, and α uses ⟨√m⟩² = 0.27. Summed over the polar modes, α is 1.39, and with a mean phonon of 43 meV the length √(ħ/2mω) is 18.0 Å. The polaron is bound by 61.7 meV, and its mass is 0.35.", "Holes, at R: the conductivity mass is 0.95, and α uses ⟨√m⟩² = 1.0. Summed over the polar modes, α is 2.70, and with a mean phonon of 44 meV the length √(ħ/2mω) is 9.1 Å. The polaron is bound by 124 meV, and its mass is 1.8. With the band's anisotropy, the coupling adds to the polaron's mass, to first order, as α = 3.14 would in a round band. By direction and band, the masses run from about 0.52 to 3.1 or more, so one mass stands for them only roughly.", "Each band within 0.12 eV of an edge is calculated out to 0.4 Å⁻¹ from it, and interpolated smoothly between the calculated directions. The conductivity mass is from the carriers' mean squared speed in those bands, by Boltzmann's weights. Their kT is set to two fifths of the phonons' energy, so that a parabolic band's current would be carried at that energy.", "For the coupling and the range of masses, a band is taken as a parabola in each direction, which understates α and the polaron's mass where it flattens further out. Where it doesn't reach the phonons' energy, the parabola is fitted where it comes nearest to that, and is rough. In the coupling, a split-off band counts by its Boltzmann factor at 300 K, or is left out if it's over 0.04 eV away and flat in some direction. A polaron's mass is the conductivity mass times the factor that Feynman's whole solution gives for the ellipsoid that best fits its band.", "The remaining notes are on the crystal's structure and ground state.", "The ground state's band edges weren't searched for again with spin–orbit coupling, so its gap with that may be too wide."]}, "run_times": {"this_property": ["Our DFT code, r²SCAN DFPT Γ-point phonons, permittivity and Born charges with their ground state (8 atoms, 100 k-points, 400-point k-mesh for the field's response in a reduced basis, 1,176-point k-mesh for the sum of the electric susceptibility): 1.8 min on 16 vCPUs (AMD EPYC).", "Our DFT code, r²SCAN single point with band energies, 3 runs (8 atoms, 72 k-points): from 4 s (bands at 7 k-points) to 10 s (bands at 56 k-points) on 4 vCPUs (AMD EPYC), summing to 23 s.", "Our DFT code, r²SCAN single point with band energies (8 atoms, 72 k-points, bands at 169 k-points): 12 s on 16 vCPUs (Intel Xeon).", "Together these used 34 vCPU-minutes."]}}